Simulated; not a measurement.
{"formula": "Ba2NH", "space_group": "R-3m", "property": "band gap under pressure", "method": {"name": "r²SCAN, from cells of slightly less and more volume with the shape and atoms relaxed, at 0 K", "program": "dft", "known_error": "In our tests of r²SCAN on nine mostly stiff crystals without moments, the gap's dE/d ln V was on average 1.0 eV from the measured one and its dE/dP 7 meV per GPa, though a soft crystal's error per GPa can be many times that."}, "notes": ["The remaining notes are on the crystal's structure and ground state.", "A real form can lie above another if it is made at high pressure or temperature. DFT can also misrank two forms, as r²SCAN puts rutile above anatase, and hcp Co above bcc.", "The gap in r²SCAN is typically 20 to 30% too narrow, by our tests."], "structure": {"cell": {"a": 4.008, "c": 20.714}, "sites": [["Ba", "6c", 0, 0, 0.2609], ["N", "3a", 0, 0, 0], ["H", "3b", 0, 0, 0.5]], "relaxed_in": "r²SCAN", "starting_structure": "a measured one from the Crystallography Open Database"}, "values": {"gap_slope_with_pressure_meV_per_GPa": -68.6, "gap_slope_with_log_volume_eV": 2.4, "least_direct_gap_slope_with_log_volume_eV": 1.39, "hydrostatic_bulk_modulus_GPa": 35.0}, "ground_state": {"method": "r²SCAN", "program": "dft", "energy_above_hull_meV_per_atom": 13, "band_gap_eV": 1.35, "magnetic_order": "none"}, "notes_on_the_results": {"notes": ["With 2% less and more volume (steps of 0.02 in ln V), and the shape and atoms relaxed, the pressure changes by +0.72 and −0.67 GPa, which is a bulk modulus of 35.0 GPa. Each 1% of volume changes a by 0.28% and c by 0.44%.", "The r²SCAN gap changes by −49 meV when squeezed and by +47 meV when stretched, so dE/d ln V is 2.40 eV and dE/dP is −68.6 meV per GPa.", "The least direct gap changes by −29 meV when squeezed and by +27 meV when stretched, so its dE/d ln V is 1.39 eV and its dE/dP is −39.8 meV per GPa.", "The remaining notes are on the crystal's structure and ground state.", "The crystal lies 13 meV per atom above another structure of this formula, one from OQMD in space group P-3m1."]}, "run_times": {"this_property": ["r²SCAN relaxation in a fixed cell, 5 runs (4 atoms, 400 k-points): from 7 s (1 step) to 9 s (2 steps) on 4 vCPUs (AMD EPYC), summing to 39 s.", "r²SCAN single point with band energies, 3 runs (4 atoms, 108 k-points): from 5 s (bands at 41 k-points) to 6 s (bands at 48 k-points) on 4 vCPUs (AMD EPYC), summing to 16 s.", "Together these used 3.7 vCPU-minutes."]}}